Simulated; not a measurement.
{"formula": "V2MoMnB4", "space_group": "Pmm2", "property": "Bader charges", "method": {"name": "r²SCAN, with Bader's analysis of the density", "program": "our DFT code", "known_error": "In our tests on over 100 crystals, our DFT code's and VASP's mean charges of an element differed by 0.01 e in the median, and by about 0.3 e at most, in perchlorates, where our DFT code's match a calculation with all the electrons."}, "notes": ["Sites are numbered by element in the order of the structure's list, and are given only where an element's atoms differ by 0.05 e or more.", "A Bader charge is not an oxidation state: in a salt it's usually smaller, and in an alloy it also counts how the atoms share the space.", "Our own script averages the atoms' charges, and gives any maximum of the density on a bond between two like atoms of a non-metal or metalloid to those atoms.", "Electrons between the atoms, as in an electride, count as an atom's unless the density has a maximum there.", "The remaining notes are on the crystal's structure and ground state.", "r²SCAN can give a metal moments that are too large, or that the real one lacks, and can choose the wrong order."], "values": {"mean_charges_e": {"V": 1.18, "Mo": 0.61, "Mn": 0.65, "B": -0.9}, "charges_of_unlike_sites_e": {"B1": -0.86, "B2": -0.88, "B3": -0.94, "B4": -0.92}, "mean_basin_volumes_Å3": {"V": 8.7, "Mo": 12.8, "Mn": 9.6, "B": 8.6}}, "structure": {"cell": {"a": 2.989, "b": 3.071, "c": 8.058}, "sites": [["V", "1a", 0, 0, 0], ["V", "1b", 0, 0.5, 0.4888], ["Mo", "1c", 0.5, 0, 0.7009], ["Mn", "1d", 0.5, 0.5, 0.2069], ["B", "1a", 0, 0, 0.2817], ["B", "1b", 0, 0.5, 0.7965], ["B", "1c", 0.5, 0, 0.4056], ["B", "1d", 0.5, 0.5, 0.9232]], "relaxed_in": "r²SCAN", "starting_structure": "a calculated one, made by putting other elements into a structure from the Materials Project or the Crystallography Open Database and relaxing it with the learned potential PET-OMat"}, "ground_state": {"method": "r²SCAN", "program": "our DFT code", "energy_above_hull_meV_per_atom": 22, "magnetic_order": "antiferromagnetic"}, "run_times": {"this_property": ["Our DFT code, r²SCAN single point with Bader charges (16 atoms, 576 k-points, spin-polarised): 50 s on 16 vCPUs (AMD EPYC)."]}}